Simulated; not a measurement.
{"formula": "AgCrSe2", "space_group": "R3m", "property": "magnetic ground state among collinear orders", "method": {"name": "r²SCAN", "program": "dft", "known_error": "On insulators without a U in our tests, it told rightly whether a magnet has a net moment or is an antiferromagnet in 124 of 135, missed measured ordered moments by 0.4 μB on average, and gave an order to 9 of 22 that really have none. Its competing phases and elements may have used any of our builds. Put on one zero, their energies agreed within 0.13 meV per atom in nine of ten, but about one magnetic run in fifty ended in another state."}, "notes": ["The moments are spins alone, and a site's is that within a sphere whose radius is about 0.4 of its atom's shortest bond.", "A label such as Se1 counts that element's sites, in the structure's order.", "A crystal with this formula and space group has been made, but this one began from another, predicted structure, and needn't have the same arrangement of atoms."], "caution": "Some of these results are doubtful; see the notes after them.", "structure": {"cell": {"a": 3.708, "c": 20.173}, "sites": [["Ag", "3a", 0, 0, 0], ["Cr", "3a", 0, 0, 0.1649], ["Se", "3a", 0, 0, 0.5681], ["Se", "3a", 0, 0, 0.7625]], "relaxed_in": "r²SCAN", "starting_structure": "a calculated one from the Alexandria database"}, "values": {"magnetic_order": "ferromagnetic", "kind_of_order_is_decided_in_this_method": true, "net_moment_μB_per_formula_unit": 3.0, "magnetisation_T": 0.44, "site_moments_μB": {"Cr": 2.97, "Se1": -0.1, "Se2": -0.1}, "list_of_orders": [{"order": "parallel spins", "energy_meV_per_magnetic_atom": 0}, {"order": "spins opposed in none of the Cr–Cr pairs at 3.71 Å, none at 6.42 Å and all at 7.06 Å", "energy_meV_per_magnetic_atom": 1.4}, {"order": "spins opposed in 1/3 of the Cr–Cr pairs at 3.71 Å, 2/3 at 6.42 Å and 1/6 at 7.06 Å", "energy_meV_per_magnetic_atom": 16.4}, {"order": "spins opposed in 2/3 of the Cr–Cr pairs at 3.71 Å, 1/3 at 6.42 Å and 1/3 at 7.06 Å", "energy_meV_per_magnetic_atom": 30}]}, "measured": ["Measured: ordered moment 2.53 μB (for Cr, at 1.5 K, by neutron diffraction, on a powder).", "Measured: ordered moment 2.7 μB (for Cr, neutron diffraction).", "Measured: ordered moment 2.58 μB (layered R3m, ordered Ag, for Cr, 1.5 K, neutron powder diffraction).", "Measured: saturation moment per atom 0.7 μB (hexagonal delafossite-type, polar R3m, single crystal, in a saturating field, pulsed-field magnetization)."], "ground_state": {"method": "r²SCAN", "program": "dft", "energy_above_hull_meV_per_atom": 44}, "notes_on_the_results": {"notes": ["By their coarse meshes of k-points, the list's energies can be several meV off.", "In a separate calculation of its elastic constants at 0 K, a strain lowered the structure's energy, so it came out mechanically unstable. These values are for it undistorted.", "The crystal lies 44 meV per atom above another structure of this formula, a measured one (COD 9012117) in space group R3m too but with its atoms arranged differently.", "This is the lowest state found from seven collinear starts. The list's distances and energies, per Cr, are from rougher runs with fewer k-points, on the structure relaxed from parallel spins. With the full k-points, and relaxed only where that promised a gain, the best other state lies 1.4 meV per Cr higher. The list leaves out further states, from +40 up.", "Without a U, the gap in r²SCAN of a compound with moments on an open d shell can be several times too narrow."]}}